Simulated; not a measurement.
{"formula": "ScZrTiAl", "space_group": "P4/nmm", "property": "plasma frequency and Fermi velocity", "method": {"name": "r²SCAN", "program": "The DFT code and BoltzTraP2 26.3.1", "known_error": "In our tests on 28 metals, its plasma frequencies missed the measured ones by 13% in the median and were mostly too high, most of all in the magnets Fe and FeSn, at 1.7 and 2.6 times the measured."}, "notes": ["BoltzTraP2 interpolated the bands from 2040 irreducible k-points. The sums over the Fermi surface are at 300 K, without spin–orbit coupling. The plasma frequency is Drude's, unscreened. All electrons are taken to have one mean free path λ, which isn't calculated. Correlations that make electrons heavier are left out."], "structure": {"origin_choice": 2, "cell": {"a": 4.194, "c": 8.943}, "sites": [["Sc", "2a", 0.75, 0.25, 0], ["Zr", "2c", 0.25, 0.25, 0.2653], ["Ti", "2b", 0.75, 0.25, 0.5], ["Al", "2c", 0.25, 0.25, 0.7298]], "relaxed_in": "r²SCAN", "starting_structure": "a calculated one from the Alexandria database"}, "values": {"plasma_frequency_eV": 2.23, "rms_fermi_velocity_1e5_m_per_s": 2.31, "resistivity_times_mean_free_path_1e-16_ohm_m2": 25.0, "lowest_plasma_frequency_eV": 2.13, "highest_plasma_frequency_eV": 2.42, "resistivity_times_mean_free_path_along_best_axis_1e-16_ohm_m2": 20.4, "resistivity_times_mean_free_path_along_worst_axis_1e-16_ohm_m2": 28.2}, "ground_state": {"method": "r²SCAN", "program": "dft", "energy_above_hull_meV_per_atom": 72, "magnetic_order": "none"}, "notes_on_the_results": {"notes": ["The plasma frequency is 2.13 eV in the ab plane and 2.42 along c, with a root mean square of 2.23. On their own k-mesh, these sums have 0.70 states per eV and atom at the Fermi level.", "The resistivity times λ is 28.2 × 10⁻¹⁶ Ω m² in the ab plane and 20.4 along c, with a harmonic mean of 25.0."]}, "run_times": {"this_property": ["r²SCAN single point with band energies, 2 runs (8 atoms, 294 k-points): 13 s (bands at 60 k-points) and 13 s (bands at 126 k-points) on 4 vCPUs (AMD EPYC).", "r²SCAN single point with band energies, 7 runs (8 atoms, 294 k-points): from 8 s (bands at 320 k-points) to 24 s (bands at 2,040 k-points) on 16 vCPUs (AMD EPYC), summing to 88 s.", "BoltzTraP2, band interpolation and Boltzmann transport, 5 runs (8 atoms, 8 bands): from 4 s (60 irreducible k-points) to 40 s (2,040 irreducible k-points) on 4 vCPUs (AMD EPYC), summing to 60 s.", "Together these used 29 vCPU-minutes."]}}